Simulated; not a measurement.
{"formula": "VS4", "space_group": "C2/c", "property": "relaxed structure and formation energy", "method": {"name": "r²SCAN+rVV10", "program": "dft", "known_error": "On crystals of molecules or chains in our tests, it missed measured formation enthalpies by 0.07 eV per atom and volumes by 3% on average. Its competing phases and elements may have used one too. Put on one zero, their energies agreed within 0.13 meV per atom in nine of ten, but about one magnetic run in fifty ended in another state."}, "notes": ["The hull is built from a list of measured and predicted phases of these elements, in the same method. Most of those were relaxed by a learned potential and then loosely by DFT, which in a few left the potential's cell as it was.", "In our tests the cohesive energies of 22 transition metals missed by 0.4 eV per atom on average, and a compound carries its elements' errors in proportion.", "A label such as S1 counts that element's sites, in the structure's order.", "The formation energy is relative to bcc V and orthorhombic S₈.", "Our list of phases has no other structure of this formula, so none was compared.", "Its gap is called direct or indirect in the zone of the magnetic cell, which is twice as large as the crystal's primitive cell and folds its bands.", "Without a U, the gap in r²SCAN+rVV10 of a compound with moments on an open d shell can be several times too narrow.", "r²SCAN+rVV10 can choose the wrong magnetic order, or give one to a crystal that really has none."], "structure": {"cell": {"a": 12.807, "b": 10.345, "c": 6.792, "beta": 110.87}, "sites": [["V", "8f", 0.1259, 0.2486, 0.3759], ["S", "8f", 0.0168, 0.3464, 0.0278], ["S", "8f", 0.0318, 0.1509, 0.0422], ["S", "8f", 0.2225, 0.2021, 0.7443], ["S", "8f", 0.247, 0.0687, 0.5467]], "relaxed_in": "r²SCAN+rVV10", "before_relaxation": {"source": "a measured one from the Crystallography Open Database", "space_group": "C2/c", "cell": {"a": 12.72, "b": 10.42, "c": 6.775, "beta": 110.75}, "sites": [["V", "8f", 0.1327, 0.2487, 0.3825], ["S", "8f", 0.0158, 0.3461, 0.0293], ["S", "8f", 0.032, 0.152, 0.0451], ["S", "8f", 0.2214, 0.2002, 0.7492], ["S", "8f", 0.2461, 0.0668, 0.5492]]}}, "values": {"formation_energy_eV_per_atom": -0.661, "energy_above_hull_meV_per_atom": 0, "cohesive_energy_eV_per_atom": 4.11, "band_gap_eV": 1.37, "gap_is_direct": true, "least_direct_gap_eV": 1.37, "density_g_per_cm3": 2.83, "volume_Å3_per_atom": 21.02, "magnetic_order": "antiferromagnetic", "kind_of_order_is_decided_in_this_method": true, "net_moment_μB_per_formula_unit": 0.0, "dimensions_of_bonding": 1, "is_polar": false, "nearest_neighbours_Å": {"S–S": 2.03, "V–S": 2.38}, "neighbours": {"V": "8 S at 2.38 to 2.49 Å and 2 V at 3.02 and 3.07 Å", "S1": "1 S at 2.03 Å and 2 V at 2.38 and 2.49 Å", "S2": "1 S at 2.03 Å and 2 V at 2.38 and 2.49 Å", "S3": "1 S at 2.03 Å and 2 V at 2.41 Å", "S4": "1 S at 2.03 Å and 2 V at 2.43 and 2.44 Å"}, "lowest_mixture_of_other_formulas": [{"formula": "V5S8", "space_group": "C2/m", "share_of_atoms": 0.52, "formation_energy_eV_per_atom": -1.218, "structure_is_from": "the Materials Project"}, {"formula": "S", "share_of_atoms": 0.48}], "energy_above_that_mixture_meV_per_atom": -28}, "measured": ["Measured at an unlisted temperature: a = 12.720 Å, b = 10.420 Å, c = 6.775 Å and β = 110.75° (Kutoglu and Allmann, Neues Jahrbuch für Mineralogie, Monatshefte, page 339, 1972; COD 9017794). The relaxed volume is 0.1% larger. In the measured cell, the relaxed fractional coordinates put every atom within 0.09 Å of its measured place. One V atom's nearest V in the measured crystal lies at 2.84 Å, and in the relaxed one those two lie 3.02 Å apart. Either the calculation or the measurement may be at fault, since published coordinates are often much less sure than the cell.", "Measured: band gap 1.0 eV (approximate).", "Measured: density 2.81 g/cm³ (patronite, measured specific gravity).", "Measured: density 2.834 g/cm³ (patronite, calculated from cell, X-ray).", "Measured: density 2.8 g/cm³ (monoclinic).", "Measured: volume 20.99 Å³/atom (diffraction)."], "notes_on_the_results": {"notes": ["DFT reaches this structure both by itself and after a learned potential has taken the relaxation's first steps. No distortion of lower symmetry was looked for, except any that an order of spins or orbitals brings, so the crystal may be unstable against one.", "Through its 8 S, V shares faces with 2 V.", "The strongest bonds, judged by their lengths, form chains, and the shortest contact between those is S–S at 3.21 Å."]}, "run_times": {"relaxation_and_ground_state": ["r²SCAN+rVV10 single point, 4 runs (20 atoms): from 7 s (30 k-points, light settings) to 15 s (30 k-points, spin-polarised) on 4 vCPUs (AMD EPYC), summing to 45 s.", "r²SCAN+rVV10 single point (20 atoms, 96 k-points, spin-polarised): 3 s on one H100 GPU.", "r²SCAN+rVV10 single point, 30 runs: from 6 s (20 atoms, 48 k-points, light settings) to 27 s (40 atoms, 60 k-points, spin-polarised, light settings) on 16 vCPUs, summing to 6.2 min.", "r²SCAN+rVV10 relaxation, 2 runs (20 atoms): 17 s (18 k-points, 10 steps) and 89 s (48 k-points, spin-polarised, 6 steps) on 4 vCPUs.", "r²SCAN+rVV10 relaxation, 15 runs: from 5 s (20 atoms, 30 k-points, 2 steps) to 40 s (40 atoms, 16 k-points, spin-polarised, 11 steps) on 16 vCPUs, summing to 6.1 min.", "r²SCAN+rVV10 relaxation, 4 runs (spin-polarised): from 4 s (20 atoms, 108 k-points, 2 steps) to 4 s (20 atoms, 30 k-points, 5 steps) on one H100 GPU, summing to 16 s.", "r²SCAN+rVV10 relaxation (20 atoms, 48 k-points, spin-polarised, 11 steps): 61 s on one H100 GPU.", "r²SCAN+rVV10 single point with band energies, 3 runs (40 atoms, 54 k-points, spin-polarised): from 28 s (bands at 22 k-points) to 58 s (bands at 55 k-points) on 16 vCPUs (AMD EPYC), summing to 2.2 min.", "Together these used 4.0 vCPU-hours and 80 s of an H100."]}}